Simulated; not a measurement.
{"formula": "KNaSb2O4", "space_group": "C2", "property": "refractive index and optical absorption", "method": {"name": "r²SCAN by independent particles, moved to HSE06's gap, without excitons, local fields, phonons or spin–orbit coupling", "program": "dft", "known_error": "In our tests on 54 crystals with direct gaps over 1.2 eV, it missed the refractive index measured below the gap by 3% on average, while Abbe numbers were about a quarter too high, and absorption near the edge was often only half the measured."}, "notes": ["If p, d or f levels of Sb form a band edge, spin–orbit coupling mixes them, which can brighten a weak or forbidden transition, though not one that parity forbids, and can shrink the spread between polarisations.", "The onsets share the error of HSE06's gap. In our tests on 31 oxides and halides of Zn, Cd, Ga, In, Ge, Sn or Sb, HSE06's gap was nearly always narrower than the measured one, by 0.55 eV on average.", "Coordinates of k are in the reciprocal axes of the conventional cell.", "The remaining notes are on the crystal's structure and ground state.", "The gap in r²SCAN is typically 20 to 30% too narrow, by our tests."], "structure": {"cell": {"a": 7.532, "b": 8.777, "c": 5.526, "beta": 127.12}, "sites": [["K", "2a", 0, 0, 0], ["Na", "2b", 0, 0.2331, 0.5], ["Sb", "2a", 0, 0.5633, 0], ["Sb", "2b", 0, 0.7553, 0.5], ["O", "4c", 0.1983, 0.6196, 0.4774], ["O", "4c", 0.1987, 0.7048, 0.9856]], "relaxed_in": "r²SCAN", "starting_structure": "a calculated one from the Open Quantum Materials Database"}, "values": {"refractive_index_at_long_wavelengths": 1.91, "electronic_permittivity": 3.66, "refractive_index_at_589_nm": 1.98, "refractive_index_at_589_nm_by_polarisation": {"along b": 1.89, "at 23° from a": 1.99, "at 14° from c": 2.06}, "birefringence_at_long_wavelengths": 0.154, "birefringence_at_589_nm": 0.171, "abbe_number": 17, "onset_of_direct_absorption_at_1_per_μm_eV": 3.23, "onset_above_band_gap_eV": 0.23, "onset_of_direct_absorption_at_10_per_μm_eV": 4.32, "direct_absorption_at_589_nm_per_μm": 0, "efficiency_of_an_ideal_solar_cell_0.5_μm_thick_by_direct_absorption_percent": 2.5}, "ground_state": {"method": "r²SCAN", "program": "dft", "energy_above_hull_meV_per_atom": 20, "magnetic_order": "none"}, "notes_on_the_results": {"notes": ["Every transition is moved up by 0.63 eV, which makes the least direct gap 3.07 eV, as in HSE06. The band gap in HSE06 is 2.99 eV, and without phonons nothing is absorbed between the two.", "The transition across r²SCAN's least direct gap, at the zone-boundary point k = (0, 1, 0), is forbidden or nearly so: its Kane energy 2|p|²/m is under 0.01 eV. The first transition at that point whose mean Kane energy is 1 eV or more lies 0.98 eV higher.", "Some polarisation reaches 1 per μm at 3.17 eV, and at 4.02 eV all of them do, a spread of 0.86 eV. The first polarisation lies perpendicular to the bc plane and the last along c, 90° apart.", "Up to 10 eV, the mean ε₂, smoothed by 0.1 eV, has peaks of 3.9 at 4.9 eV, 4.3 at 6.4 eV and 2.9 at 8.9 eV.", "Sunlight (AM1.5G) offers 1.9 mA/cm² above the band gap of 2.99 eV, of which a film 500 nm thick on a mirror, with no reflection at its front, absorbs 1.0 by direct transitions. With only the radiative loss of a perfect absorber with that gap, a film's efficiency would be 2.5%."]}, "run_times": {"this_property": ["HSE06 single point with band energies (8 atoms, 60 k-points, bands at 3 k-points): 15 s on 16 vCPUs (Intel Xeon).", "r²SCAN single point with independent-particle optics (8 atoms, 5×5×5 k-mesh, 66 bands, k·p interpolation between the k-points): 45 s on 4 vCPUs (Intel Xeon).", "r²SCAN single point with independent-particle optics (8 atoms, 5×5×5 k-mesh, 1 k-point for the optics, 14 empty bands): 21 s on 4 vCPUs (Intel Xeon).", "Together these used 8.4 vCPU-minutes."]}}